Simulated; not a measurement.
{"formula": "HfPdAu6", "space_group": "C2/m", "property": "Bader charges", "method": {"name": "r²SCAN, with Bader's analysis of the density", "program": "our DFT code", "known_error": "In our tests on over 100 crystals, our DFT code's and VASP's mean charges of an element differed by 0.01 e in the median, and by about 0.3 e at most, in perchlorates, where our DFT code's match a calculation with all the electrons."}, "notes": ["Sites are numbered by element in the order of the structure's list, and are given only where an element's atoms differ by 0.05 e or more.", "A Bader charge is not an oxidation state: in a salt it's usually smaller, and in an alloy it also counts how the atoms share the space.", "Our own script averages the atoms' charges, and gives any maximum of the density on a bond between two like atoms of a non-metal or metalloid to those atoms.", "Electrons between the atoms, as in an electride, count as an atom's unless the density has a maximum there.", "The values leave out spin–orbit coupling."], "values": {"mean_charges_e": {"Hf": 1.98, "Pd": 0.04, "Au": -0.34}, "charges_of_unlike_sites_e": {"Au1": -0.21, "Au2": -0.48, "Au3": -0.32}, "mean_basin_volumes_Å3": {"Hf": 12.5, "Pd": 15.9, "Au": 18.5}}, "structure": {"cell": {"a": 9.087, "b": 4.139, "c": 8.402, "beta": 118.11}, "sites": [["Hf", "2a", 0, 0, 0], ["Pd", "2c", 0, 0, 0.5], ["Au", "4i", 0.2478, 0, 0.375], ["Au", "4i", 0.2489, 0, 0.8726], ["Au", "4i", 0.499, 0, 0.7506]], "relaxed_in": "r²SCAN", "starting_structure": "a calculated one from the Alexandria database"}, "ground_state": {"method": "r²SCAN", "program": "our DFT code", "energy_above_hull_meV_per_atom": 44, "magnetic_order": "none"}, "run_times": {"this_property": ["Our DFT code, r²SCAN single point with Bader charges (8 atoms, 675 k-points): 33 s on 16 vCPUs (Intel Xeon)."]}}